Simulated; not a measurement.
{"formula": "Ag2SiP2", "space_group": "I-42d", "property": "Seebeck coefficient against doping and temperature", "of": {"carriers": "electrons"}, "method": {"name": "Boltzmann equation at a constant relaxation time, on HSE06's bands with spin–orbit coupling, as our own script fitted them to its levels and r²SCAN's", "program": "The DFT code and BoltzTraP2 26.3.1", "known_error": "In our tests on 16 doped crystals with gaps under 1 eV in r²SCAN, it missed 66 measured coefficients by 20 μV/K in the median, and nine in ten by under 70."}, "notes": ["Each mass is that of one parabolic band with as many electrons and the same conductivity or Seebeck coefficient. Those are of the electrons alone, and count the undoped crystal's own among them.", "The values without an axis are for grains of all orientations side by side.", "While one sign of carrier conducts, the coefficient depends on how the relaxation time changes with energy, and not on its length. The second set of values has scattering in proportion to the density of states, which in doped crystals missed measurements by more, nearly always falling short, and sometimes had the wrong sign.", "The highest power factor is sought among the dopings of 10¹⁷ to 10²¹ per cm³ that give the coefficient the carriers' own sign, and leave the Fermi level within 0.5 eV of the gap.", "Doping only moves the Fermi level in the static crystal's bands, which is crude at 10²¹ per cm³. Phonon drag and polarons are left out, and whether the crystal can be so doped or so heated isn't calculated."], "caution": "Some of these results are doubtful; see the notes after them.", "values": {"net_doping_per_cm3": [1e+18, 1e+19, 1e+20, 1e+21], "seebeck_coefficient_microvolt_per_K": {"300 K": [-347, -157, -36, null], "600 K": [-422, -229, -71, null], "900 K": [-369, -272, -101, null]}, "seebeck_coefficient_with_scattering_by_density_of_states_microvolt_per_K": {"300 K": [-323, -135, -22, null], "600 K": [-393, -199, -45, null], "900 K": [-354, -239, -69, null]}, "seebeck_coefficient_by_axis_microvolt_per_K": {"a": {"300 K": [-346, -155, -35, null], "600 K": [-421, -226, -69, null], "900 K": [-403, -270, -99, null]}, "c": {"300 K": [-361, -173, -44, null], "600 K": [-440, -250, -85, null], "900 K": [-145, -291, -119, null]}}, "conductivity_over_relaxation_time_1e18_per_ohm_m_s": {"300 K": [0.14, 1.4, 12, null], "600 K": [0.13, 1.3, 12, null], "900 K": [0.16, 1.3, 12, null]}, "conductivity_over_relaxation_time_by_axis_1e18_per_ohm_m_s": {"a": {"300 K": [0.19, 1.9, 16, null], "600 K": [0.18, 1.8, 16, null], "900 K": [0.21, 1.7, 16, null]}, "c": {"300 K": [0.032, 0.34, 4.3, null], "600 K": [0.036, 0.37, 4.3, null], "900 K": [0.064, 0.39, 4.3, null]}}, "undoped_seebeck_coefficient_microvolt_per_K": {"300 K": -208, "600 K": -142, "900 K": -123}, "undoped_seebeck_coefficient_with_scattering_by_density_of_states_microvolt_per_K": {"300 K": -66, "600 K": -142, "900 K": -167}, "undoped_seebeck_coefficient_by_axis_microvolt_per_K": {"a": {"300 K": -581, "600 K": -336, "900 K": -256}, "c": {"300 K": 816, "600 K": 417, "900 K": 281}}, "undoped_conductivity_over_relaxation_time_1e18_per_ohm_m_s": {"300 K": 6.3e-06, "600 K": 0.0069, "900 K": 0.091}, "undoped_conductivity_over_relaxation_time_by_axis_1e18_per_ohm_m_s": {"a": {"300 K": 7e-06, "600 K": 0.0077, "900 K": 0.1}, "c": {"300 K": 5.1e-06, "600 K": 0.0053, "900 K": 0.068}}, "undoped_carriers_of_each_sign_per_cm3": {"300 K": 26000000000000.0, "600 K": 3.1e+16, "900 K": 4.4e+17}, "fermi_level_above_the_conduction_band_bottom_eV": {"300 K": [-0.04, 0.03, 0.25, null], "600 K": [-0.14, 0.0, 0.25, null], "900 K": [-0.23, -0.06, 0.23, null]}, "conductivity_mass_in_electron_masses": {"300 K": [0.2, 0.2, 0.23, null], "600 K": [0.21, 0.21, 0.23, null], "900 K": [0.22, 0.22, 0.24, null]}, "seebeck_mass_in_electron_masses": {"300 K": [0.32, 0.3, 0.26, null], "600 K": [0.29, 0.28, 0.26, null], "900 K": [0.28, 0.27, 0.26, null]}, "highest_power_factor_over_relaxation_time_1e10_W_per_m_K2_s": {"300 K": 3.4, "600 K": 8.0, "900 K": 13}, "doping_at_that_power_factor_per_cm3": {"300 K": 1e+19, "600 K": 3e+19, "900 K": 5e+19}, "seebeck_coefficient_at_that_power_factor_microvolt_per_K": {"300 K": -151, "600 K": -153, "900 K": -152}, "gap_of_these_bands_eV": 0.62}, "structure": {"cell": {"a": 6.562, "c": 8.524}, "sites": [["Ag", "8d", 0.4483, 0.25, 0.125], ["Si", "4a", 0, 0, 0], ["P", "8d", 0.8302, 0.25, 0.125]], "relaxed_in": "r²SCAN", "starting_structure": "a calculated one from the Materials Project"}, "ground_state": {"method": "r²SCAN", "program": "dft", "energy_above_hull_meV_per_atom": 0, "magnetic_order": "none"}, "notes_on_the_results": {"notes": ["The bands are r²SCAN's, corrected by a fit to HSE06's own levels at 36 k-points. Near the edges the fit misses a point that is left out of it by about 2 meV, on average.", "The bands have a gap of 0.62 eV, against a gap of 0.35 eV in r²SCAN with spin–orbit coupling.", "Within 0.3 eV of their bottom, the conduction bands have minima at Γ (one valley).", "The sums count the calculated bands' states within 1.2 eV of the band edges, with BoltzTraP2's limit on the Fermi function's argument (fd._FD_XMAX) set to 60. For the second set, our script finds the mean squared velocity at each energy in bins of 0.005 meV, on up to eight randomly shifted k-meshes.", "BoltzTraP2 interpolated the bands from 124 k-points that symmetry leaves distinct, and misses further points near the edges by about 1 meV. As a check, the sums were repeated with those further points in the interpolation, with other random shifts. That changes the given tables of Seebeck coefficients and conductivities by 1% or less, with a coefficient's size taken as at least 86 μV/K and at most 500.", "The undoped crystal's own electrons and holes change the coefficient by 10 μV/K or more up to 10¹⁸ per cm³ at 900 K, and the second set's often at heavier doping and lower temperature too. Those values hang on the gap, and on giving electrons and holes the same relaxation time.", "The undoped values hang on the gap, and the coefficient above all on the assumption that electrons and holes have the same relaxation time. At 300 and 600 K they hold only for a perfect crystal, since a real one's defects can outnumber so few carriers.", "A null Seebeck coefficient at one doping is where the Fermi level would lie over 0.5 eV beyond the gap, which wasn't calculated.", "The remaining notes are on the crystal's structure and ground state.", "In r²SCAN, a gap as narrow as this crystal's is often half the real one, or less."]}, "run_times": {"this_property": ["r²SCAN+SOC single point with band energies, 6 runs (10 atoms, 5×5×5 k-mesh): from 7 s (bands at 6 k-points) to 18 s (bands at 5 k-points) on 16 vCPUs, summing to 78 s.", "Gaussian-process model of a hybrid's correction to the bands, 3 runs: 1 s each on 4 vCPUs (AMD EPYC), summing to 3 s.", "HSE06+SOC single point with band energies, 2 runs (10 atoms, 3×3×3 k-mesh, light settings): 65 s (bands at 12 k-points) and 1.8 min (bands at 18 k-points) on 16 vCPUs (AMD EPYC).", "BoltzTraP2, band interpolation and Boltzmann transport, 2 runs (10 atoms, 8 bands): 26 s (152 irreducible k-points) and 28 s (124 irreducible k-points) on 4 vCPUs (AMD EPYC).", "BoltzTraP2, band interpolation and search for valleys (10 atoms, 8 bands, 124 irreducible k-points): 6 s on 4 vCPUs (AMD EPYC).", "Together these used 71 vCPU-minutes."]}}